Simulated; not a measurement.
{"formula": "RuP3", "space_group": "P-1", "property": "large polarons", "method": {"name": "r²SCAN, by Fröhlich's model and Feynman's solution of it, from the band masses, the Born charges and the vibrations at Γ", "program": "dft", "known_error": "In our tests on six simple semiconductors and halides, the electrons' coupling lay within 20% of the value that follows from measurements in five (listed by Devreese, arXiv:cond-mat/0004497) and was half of it in CuCl (whose measured phonon we took from memory), and holes, edges of d or f bands and compounds of Pb, Bi or Po weren't tested."}, "notes": ["Masses are in electron masses, at the polar phonons' energy from each band edge, and α is the Fröhlich coupling. The model leaves out short-range forces, which can trap a carrier whatever its α.", "Here k is in the reciprocal vectors of the cell that is given.", "The remaining notes are on the crystal's structure and ground state.", "The gap in r²SCAN is typically 20 to 30% too narrow, by our tests."], "caution": "Some of these results are doubtful; see the notes after them.", "values": {"electron_frohlich_coupling": 0.242, "electron_polaron_binding_meV": 11, "electron_polaron_mass_m_e": 0.76, "hole_frohlich_coupling": 0.348, "hole_polaron_binding_meV": 15, "hole_polaron_mass_m_e": 1.5, "mean_longitudinal_polar_phonon_meV": 44}, "structure": {"cell": {"a": 5.895, "b": 5.953, "c": 8.118, "alpha": 68.66, "beta": 70.26, "gamma": 72.78}, "sites": [["Ru", "2i", 0.2232, 0.3664, 0.0437], ["Ru", "2i", 0.2726, 0.0699, 0.6278], ["P", "2i", 0.1604, 0.7815, 0.3424], ["P", "2i", 0.1774, 0.6619, 0.7658], ["P", "2i", 0.1825, 0.0519, 0.9409], ["P", "2i", 0.3068, 0.4713, 0.5521], ["P", "2i", 0.3297, 0.0814, 0.3195], ["P", "2i", 0.3476, 0.6832, 0.0855]], "relaxed_in": "r²SCAN", "starting_structure": "a calculated one from the Materials Project"}, "ground_state": {"method": "r²SCAN", "program": "dft", "energy_above_hull_meV_per_atom": 0, "magnetic_order": "none"}, "notes_on_the_results": {"notes": ["ε∞ is 15.58 and ε₀ is 20.6, and 1/ε∞ − 1/ε₀, as a mean over directions, is 0.0158. The longitudinal polar modes that screen most lie between 35 and 54 meV.", "Electrons, at a point near k = (0.17, 0.32, 0.49): the conductivity mass is 0.72, and α uses ⟨√m⟩² = 0.75. Summed over the polar modes, α is 0.24, and with a mean phonon of 44 meV the length √(ħ/2mω) is 10.8 Å. The polaron is bound by 10.6 meV, and its mass is 0.76. By direction and band, the masses run from about 0.46 to 1.8 or more, so one mass stands for them only roughly.", "Holes, at Γ: the conductivity mass is 1.4, and α uses ⟨√m⟩² = 1.5. Summed over the polar modes, α is 0.35, and with a mean phonon of 44 meV the length √(ħ/2mω) is 7.6 Å. The polaron is bound by 15.2 meV, and its mass is 1.5. With the band's anisotropy, the coupling adds to the polaron's mass, to first order, as α = 0.43 would in a round band. By direction and band, the masses run from about 0.58 to 4.7 or more, so one mass stands for them only roughly. Another valley at the zone-boundary point k = (0.5, 0, 0.5), 0.12 eV further from the gap, is left out.", "Each band within 0.12 eV of an edge is calculated out to 0.4 Å⁻¹ from it, and interpolated smoothly between the calculated directions. The conductivity mass is from the carriers' mean squared speed in those bands, by Boltzmann's weights. Their kT is set to two fifths of the phonons' energy, so that a parabolic band's current would be carried at that energy.", "For the coupling and the range of masses, a band is taken as a parabola in each direction, which understates α and the polaron's mass where it flattens further out. Where it doesn't reach the phonons' energy, the parabola is fitted where it comes nearest to that, and is rough. In the coupling, a split-off band counts by its Boltzmann factor at 300 K, or is left out if it's over 0.04 eV away and flat in some direction. A polaron's mass is the conductivity mass times the factor that Feynman's whole solution gives for the ellipsoid that best fits its band.", "With so narrow a calculated gap, ε∞ and a light band's mass can be far off, and the polarons' values with them."]}, "run_times": {"this_property": ["r²SCAN DFPT Γ-point phonons, permittivity and Born charges with their ground state (16 atoms, 112 k-points, further k-points of its own for the field's response): 2.4 min on 16 vCPUs (AMD EPYC).", "r²SCAN single point with band energies, 2 runs (16 atoms, 48 k-points): 14 s (bands at 393 k-points) and 20 s (bands at 189 k-points) on 16 vCPUs (AMD EPYC).", "r²SCAN single point with band energies, 4 runs (16 atoms, 48 k-points): from 10 s (bands at 1 k-point) to 14 s (bands at 22 k-points) on 4 vCPUs (AMD EPYC), summing to 48 s.", "Together these used 50 vCPU-minutes."]}}